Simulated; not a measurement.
{"formula": "Rb3TiF7", "space_group": "P4/mbm", "property": "Seebeck coefficient against doping and temperature", "of": {"carriers": "electrons"}, "method": {"name": "Boltzmann equation at a constant relaxation time, on HSE06's bands with spin–orbit coupling, as our own script fitted them to its levels and r²SCAN's", "program": "The DFT code and BoltzTraP2 26.3.1", "known_error": "In our only tests with gaps over 1 eV in r²SCAN, on three oxides and TiCoSb, whose gaps reach 2.2 eV, it fell short of all 14 measured coefficients, typically by a third. Our checks add no k-points between the lines that a note describes, so a value can occasionally be off by several times what they show, above all where many bands cross near an edge, as in a supercell."}, "notes": ["Each mass is that of one parabolic band with as many electrons and the same conductivity or Seebeck coefficient.", "The values without an axis are for grains of all orientations side by side.", "While one sign of carrier conducts, the coefficient depends on how the relaxation time changes with energy, and not on its length. The second set of values has scattering in proportion to the density of states, which in doped crystals missed measurements by more, nearly always falling short, and sometimes had the wrong sign.", "Doping only moves the Fermi level in the static crystal's bands, which is crude at 10²¹ per cm³. Phonon drag and polarons are left out, and whether the crystal can be so doped or so heated isn't calculated.", "The remaining notes are on the crystal's structure and ground state.", "The gap of a halide in r²SCAN is typically 25 to 35% too narrow, by our tests."], "caution": "Some of these results are doubtful; see the notes after them.", "structure": {"cell": {"a": 8.075, "c": 5.949}, "sites": [["Rb", "2a", 0, 0, 0], ["Rb", "4h", 0.1898, 0.6898, 0.5], ["Ti", "2d", 0, 0.5, 0], ["F", "2b", 0, 0, 0.5], ["F", "4g", 0.1636, 0.6636, 0], ["F", "8k", 0.3863, 0.8863, 0.2263]], "relaxed_in": "r²SCAN", "starting_structure": "a measured one from the Crystallography Open Database"}, "values": {"net_doping_per_cm3": [1e+18, 1e+19, 1e+20, 1e+21], "seebeck_coefficient_microvolt_per_K": {"300 K": [-847, -648, -450, -252], "600 K": [-883, -684, -486, -286], "900 K": [-890, -692, -493, -292]}, "seebeck_coefficient_with_scattering_by_density_of_states_microvolt_per_K": {"300 K": [-812, -614, -415, -218], "600 K": [-871, -672, -474, -275], "900 K": [-885, -686, -488, -288]}, "seebeck_coefficient_by_axis_microvolt_per_K": {"a": {"300 K": [-834, -635, -437, -236], "600 K": [-862, -664, -465, -265], "900 K": [-872, -674, -475, -274]}, "c": {"300 K": [-850, -652, -454, -256], "600 K": [-887, -689, -490, -290], "900 K": [-894, -695, -497, -296]}}, "conductivity_over_relaxation_time_1e18_per_ohm_m_s": {"300 K": [0.00023, 0.0023, 0.023, 0.21], "600 K": [0.00011, 0.0011, 0.011, 0.1], "900 K": [7.2e-05, 0.00072, 0.0072, 0.07]}, "conductivity_over_relaxation_time_by_axis_1e18_per_ohm_m_s": {"a": {"300 K": [7.3e-05, 0.00073, 0.0073, 0.067], "600 K": [3e-05, 0.0003, 0.003, 0.028], "900 K": [1.8e-05, 0.00018, 0.0018, 0.018]}, "c": {"300 K": [0.00054, 0.0053, 0.053, 0.49], "600 K": [0.00026, 0.0026, 0.026, 0.25], "900 K": [0.00018, 0.0018, 0.018, 0.17]}}, "fermi_level_above_the_conduction_band_bottom_eV": {"300 K": [-0.22, -0.16, -0.1, -0.04], "600 K": [-0.48, -0.37, -0.25, -0.12], "900 K": [-0.75, -0.57, -0.39, -0.21]}, "conductivity_mass_in_electron_masses": {"300 K": [120, 120, 120, 130], "600 K": [260, 260, 260, 270], "900 K": [390, 390, 390, 400]}, "seebeck_mass_in_electron_masses": {"300 K": [15, 15, 15, 15], "600 K": [10, 10, 10, 9.8], "900 K": [7.2, 7.2, 7.2, 6.9]}, "highest_power_factor_over_relaxation_time_1e10_W_per_m_K2_s": {"300 K": 1.3, "600 K": 0.84, "900 K": 0.6}, "doping_at_that_power_factor_per_cm3": {"300 K": 1e+21, "600 K": 1e+21, "900 K": 1e+21}, "seebeck_coefficient_at_that_power_factor_microvolt_per_K": {"300 K": -252, "600 K": -286, "900 K": -292}, "gap_of_these_bands_eV": 5.26}, "ground_state": {"method": "r²SCAN", "program": "dft", "energy_above_hull_meV_per_atom": 7, "magnetic_order": "none"}, "notes_on_the_results": {"notes": ["The electrons are so heavy that they may hop rather than move in bands, which the calculation assumes.", "The bands are r²SCAN's, corrected by a fit to HSE06's own levels at 28 k-points. Near the edges the fit misses a point that is left out of it by about 2 meV, on average.", "The bands have a gap of 5.26 eV, against a gap of 3.66 eV in r²SCAN with spin–orbit coupling.", "Within 0.3 eV of their bottom, the conduction bands have minima at Γ (one valley), at M (one valley, 0.02 eV higher), at Γ (one valley, shared by 2 bands, 0.03 eV higher) and at Γ (one valley, shared by 2 bands, 0.07 eV higher). Valleys with a barrier of under 15 meV between them count as one. Where two bands cross, the interpolation can make the crossing look like a valley.", "The sums count the calculated bands' states within 1.2 eV of the band edges, with BoltzTraP2's limit on the Fermi function's argument (fd._FD_XMAX) set to 60. For the second set, our script finds the mean squared velocity at each energy in bins of 0.005 meV, on up to eight randomly shifted k-meshes.", "BoltzTraP2 interpolated the bands from 120 k-points that symmetry leaves distinct, and misses further points near the edges by about 1 meV. The crystal's lattice planes lie up to 8.1 Å apart, so each k-point near a band edge was put on a line of 20 across the zone, at right angles to those planes. As a check, the sums were repeated with lines of half as many, with other random shifts. That changes the given tables of Seebeck coefficients and conductivities by 3% or less, with a coefficient's size taken as at least 86 μV/K and at most 500.", "The highest power factor is sought among the dopings of 10¹⁷ to 10²¹ per cm³ that give the coefficient the carriers' own sign, and leave the Fermi level within 0.5 eV of the gap. At 300, 600 and 900 K it is still rising at one of those limits."]}, "run_times": {"this_property": ["r²SCAN+SOC single point with band energies, 4 runs (22 atoms, 24 k-points): from 12 s (bands at 4 k-points) to 45 s (bands at 28 k-points) on 16 vCPUs (Intel Xeon), summing to 1.7 min.", "Gaussian-process model of a hybrid's correction to the bands, 3 runs: 1 s each on 4 vCPUs (Intel Xeon), summing to 3 s.", "HSE06+SOC single point with band energies, 2 runs (22 atoms, 8 k-points, light settings): 55 s (bands at 5 k-points) and 3.6 min (bands at 18 k-points) on 32 vCPUs (Intel Xeon).", "r²SCAN+SOC single point with band energies, 2 runs (22 atoms, 24 k-points, bands at 51 k-points): 80 to 84 s each on 16 vCPUs (Intel Xeon).", "BoltzTraP2, band interpolation and Boltzmann transport, 2 runs (22 atoms, 12 bands): 16 s (60 irreducible k-points) and 19 s (120 irreducible k-points) on 4 vCPUs (AMD EPYC).", "BoltzTraP2, band interpolation and search for valleys (22 atoms, 12 bands, 24 irreducible k-points): 3 s on 4 vCPUs (AMD EPYC).", "Together these used 3.6 vCPU-hours."]}}